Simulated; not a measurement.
{"formula": "ZnGa4As4S", "space_group": "R3m", "property": "point defect", "of": {"defect": "Eu on Zn's site"}, "method": {"name": "HSE06 supercell at one k-point, with the atoms held where r²SCAN left them after a search in PBEsol, and corrected for its size", "program": "VASP 6.6.1, with our DFT code for the band gap and the permittivities, and pydefect 0.10.1 for the correction", "known_error": "Levels of a 4f shell weren't checked against measurement, but in r²SCAN Eu's lay 1.1 and 2.9 eV nearer the valence band, in two crystals, than an empirical model of spectra puts them."}, "notes": ["Charges from +1 to −1 were calculated, in a supercell of 70 atoms whose images lie 10.5 Å apart. There, at one mean-value k-point, away from Γ, VASP relaxed ten defect structures with PBEsol, and then, with r²SCAN, the best at each charge that the defect held. A relaxation stops, often at its first step in the second functional, once it is predicted to gain under 4 meV more in the first or 8 meV in the second, and that gain is counted. One that runs out of steps may have up to 50 meV left. The size correction (after Kumagai and Oba) uses a static permittivity of 12.3 to 12.8 by axis.", "VASP then ran HSE06 on one of the defect's structures and on the perfect cell, with the atoms held. Those are the states that were stable in r²SCAN or might become so, with any other spin that lay lowest in PBEsol but that neither of the two could hold, and the hybrid hasn't tested any other charge. The valence-band top is the perfect cell's highest level, moved by r²SCAN's step from its k-point to the true top, and the gap of 1.4 eV is HSE06's by our DFT code.", "Where Eu has a partly filled d or f shell, its levels are less sure, since its structures and spins come from semilocal functionals, and a hybrid too can misplace such a shell. Spin–orbit coupling is left out, though it is strong in the f shell of Eu.", "Each charge's spin was set by Hund's rule. Only the nearest neighbours are listed, so longer bonds may be left out."], "values": {"host_band_gap_eV": 1.42, "stable_charges": [0], "transition_levels": []}, "structure": {"cell": {"a": 3.977, "c": 48.6}, "sites": [["Zn", "3a", 0, 0, 0], ["Ga", "3a", 0, 0, 0.1994], ["Ga", "3a", 0, 0, 0.3978], ["Ga", "3a", 0, 0, 0.6003], ["Ga", "3a", 0, 0, 0.7985], ["As", "3a", 0, 0, 0.1486], ["As", "3a", 0, 0, 0.5496], ["As", "3a", 0, 0, 0.7477], ["As", "3a", 0, 0, 0.9505], ["S", "3a", 0, 0, 0.3501]], "relaxed_in": "r²SCAN", "starting_structure": "a calculated one, made by putting other elements into a structure from the Materials Project or the Crystallography Open Database and relaxing it with the learned potential PET-OMat"}, "ground_state": {"method": "r²SCAN", "program": "our DFT code", "energy_above_hull_meV_per_atom": 22, "magnetic_order": "none"}, "notes_on_the_results": {"notes": ["The defect is neutral at every Fermi level, with no level found in the gap. No positive state was found to be stable in the gap. No negative state was found to be stable in the gap.", "Counting from the valence-band top, the study from r²SCAN's energies, in the same gap, has no level in the gap.", "At a charge of 0, with seven unpaired electrons and 99% of the atoms' spin on one Eu, it has 3 S at 2.77 Å and 1 As at 2.94 Å, where Zn had 1 As at 2.41 Å and 3 S at 2.44 Å, and lies 0.5 Å off the site.", "The remaining notes are on the crystal's structure and ground state.", "At its size, the gap in r²SCAN is typically 20 to 40% too narrow, by our tests, and can be under half the real one."]}, "run_times": {"this_property": ["Our DFT code, r²SCAN single point (10 atoms, 49 k-points): 7 s on 4 vCPUs (Intel Xeon 6975P-C).", "Our DFT code, HSE06 single point with band energies (10 atoms, 100 k-points, bands at 2 k-points): 1.9 min on 16 vCPUs (AMD EPYC).", "Our DFT code, r²SCAN single point with band energies (10 atoms, 100 k-points, bands at 4 k-points): 11 s on 4 vCPUs (AMD EPYC).", "Our DFT code, r²SCAN DFPT Γ-point phonons, permittivity and Born charges with their ground state (10 atoms, 121 k-points, 484-point k-mesh for the density and further k-points of its own for the field's response): 3.0 min on 16 vCPUs (AMD EPYC).", "pydefect, finite-size charge corrections, 8 runs: 2 s each on 4 vCPUs (Intel Xeon), summing to 16 s.", "Its runs, timed or not, include those on the perfect crystal, and the semilocal search for the defect's structures."]}}